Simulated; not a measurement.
{"formula": "Th2N2Se", "space_group": "P-3m1", "property": "lattice thermal conductivity", "of": {"temperature_K": 300}, "method": {"name": "the phonons' Boltzmann equation with three-phonon, four-phonon and isotope scattering, and wave-like tunnelling between branches, on forces from r²SCAN", "program": "The DFT code, phono3py 4.13 and FourPhonon 1.3, with our own scripts for the force constants", "known_error": "In our test of r²SCAN near 300 K on 44 crystals that are bonded in three dimensions, it lay typically 13% above single crystals' measured values and 50% above polycrystals', and one in ten was off by a factor of 2."}, "notes": ["The conductivity is a mean over directions, for the perfect lattice as it is at 0 K, whether or not that survives to this temperature.", "The force constants were fitted to the forces in 114 randomly displaced supercells, with Born charges found by perturbation theory with r²SCAN.", "The strongest bonds set the cubic forces' share, which says little of a loosely held atom.", "The carriers' medians are weighted by the heat that each mode carries, and that of the free path needn't be the product of the other two. These medians follow whichever modes still carry the heat, so more scattering can raise them.", "The carriers' speed along a direction is only its part that way, and the figures that name no direction are of the mean.", "Branches are counted from the lowest at each wavevector.", "The phonons' mesh has 2,601 wavevectors, and a listed mode's share of the heat is that of all its equivalent wavevectors together. The modes nearest Γ also stand for the longer waves that the mesh misses, so their shares, and those of the lowest frequencies, depend on the mesh.", "The grains' walls are taken to scatter every phonon. The values by axis within one grain include tunnelling.", "The crystal is taken as perfectly ordered, and any mixing of its elements on one kind of site, as in a solid solution, would usually lower the conductivity, and greatly if their masses differ widely.", "Wavevectors q are in the reciprocal axes of the conventional cell.", "The vibrations are calculated without spin–orbit coupling, which can shift them with such heavy atoms.", "The remaining notes are on the crystal's structure and ground state.", "The gap in r²SCAN is typically 20 to 30% too narrow, by our tests."], "caution": "The crystal's structure or ground state is in some doubt; see the notes after the results.", "values": {"conductivity_W_per_m_K": 15, "conductivity_by_axis_W_per_m_K": {"a": 19, "b": 19, "c": 8.0}, "isotopically_pure_conductivity_W_per_m_K": 16, "conductivity_in_100_nm_grains_W_per_m_K": 9.0, "conductivity_by_axis_within_one_100_nm_grain_W_per_m_K": {"a": 11, "b": 11, "c": 4.2}, "frequency_below_which_heat_is_carried_in_100_nm_grains_cm-1": {"50%": 86, "90%": 151}, "percent_of_heat_by_the_lowest_three_branches_in_100_nm_grains": 73, "lattice_thermal_diffusivity_mm2_per_s": 8.8, "isochoric_heat_capacity_MJ_per_m3_K": 1.75, "heat_carriers": {"median_free_path_nm": 59, "median_speed_km_per_s": 2.1, "median_lifetime_ps": 29, "percent_of_heat_capacity_that_carries_half_the_heat": 4.6}, "heat_carriers_along_the_best_direction": {"median_speed_km_per_s": 1.6, "median_lifetime_ps": 28, "percent_of_heat_capacity_that_carries_half_the_heat": 3.0}, "heat_carriers_along_the_worst_direction": {"median_speed_km_per_s": 1.6, "median_lifetime_ps": 32, "percent_of_heat_capacity_that_carries_half_the_heat": 0.82}, "frequency_below_which_heat_is_carried_cm-1": {"50%": 74, "90%": 120}, "percent_of_heat_by_frequency_cm-1": {"0 to 20": 3, "20 to 40": 18, "40 to 60": 16, "60 to 80": 19, "80 to 100": 22, "100 to 120": 11, "120 to 140": 3, "140 to 160": 1, "160 to 180": 1, "over 180": 4}, "percent_of_heat_by_branch": {"1": 30, "2": 28, "3": 23, "4": 7, "5": 4, "6": 1, "7 to 15": 7}, "modes_that_carry_the_most_heat": [{"branch": 3, "at": "q = (1/17, 0, 0)", "equivalent_wavevectors": 6, "frequency_cm-1": 26, "speed_km_per_s": 4.7, "lifetime_ps": 110, "percent_of_heat": 2.8}, {"branch": 1, "at": "q = (1/17, 1/17, 0)", "equivalent_wavevectors": 6, "frequency_cm-1": 23, "speed_km_per_s": 2.3, "lifetime_ps": 420, "percent_of_heat": 2.0}, {"branch": 2, "at": "q = (0, 1/17, 1/9)", "equivalent_wavevectors": 6, "frequency_cm-1": 20, "speed_km_per_s": 2.6, "lifetime_ps": 220, "percent_of_heat": 1.4}, {"branch": 3, "at": "q = (1/17, 0, 1/9)", "equivalent_wavevectors": 6, "frequency_cm-1": 35, "speed_km_per_s": 4.4, "lifetime_ps": 57, "percent_of_heat": 1.1}, {"branch": 1, "at": "q = (0, 2/17, 1/9)", "equivalent_wavevectors": 6, "frequency_cm-1": 29, "speed_km_per_s": 2.1, "lifetime_ps": 310, "percent_of_heat": 1.1}, {"branch": 3, "at": "q = (1/17, 1/17, 0)", "equivalent_wavevectors": 6, "frequency_cm-1": 45, "speed_km_per_s": 4.5, "lifetime_ps": 59, "percent_of_heat": 1.0}, {"branch": 3, "at": "q = (0, 0, 1/9)", "equivalent_wavevectors": 2, "frequency_cm-1": 23, "speed_km_per_s": 4.5, "lifetime_ps": 120, "percent_of_heat": 0.9}, {"branch": 3, "at": "q = (1/17, 1/17, 1/9)", "equivalent_wavevectors": 12, "frequency_cm-1": 51, "speed_km_per_s": 4.2, "lifetime_ps": 33, "percent_of_heat": 0.9}], "heat_capacity_weighted_anharmonic_linewidth_percent_of_frequency": 0.68, "cubic_forces_at_classical_thermal_displacements_percent_of_harmonic": 12, "four_phonon_percent_of_heat_carrying_phonons_scattering": 6, "tunnelling_percent_of_conductivity": 0}, "structure": {"cell": {"a": 4.04, "c": 7.194}, "sites": [["Th", "2d", "1/3", "2/3", 0.2966], ["N", "2d", "1/3", "2/3", 0.6259], ["Se", "1a", 0, 0, 0]], "relaxed_in": "r²SCAN", "starting_structure": "a calculated one from the Materials Project"}, "ground_state": {"method": "r²SCAN", "program": "dft", "energy_above_hull_meV_per_atom": 0, "magnetic_order": "none"}, "notes_on_the_results": {"notes": ["The conductivity would be 8% higher without four-phonon scattering, and 3% lower in the relaxation-time approximation.", "Our own correction for the longest sound waves, which phono3py's mesh samples poorly, gives 5% of the conductivity.", "By the fitted force constants, the lowest optical mode at Γ is 98 cm⁻¹, moving the atoms mostly perpendicular to c, with 100% of its kinetic energy on Th; and the lowest mode of the waves that double the cell, at A, is 48 cm⁻¹, moving the atoms mostly perpendicular to c, with 95% of its kinetic energy on Th. A mode can be low because its atoms are heavy, so these shares needn't show which atom is held most loosely.", "A separate calculation of its harmonic spectrum, by frozen waves, found no imaginary mode at its own wavevectors.", "The remaining notes are on the crystal's structure and ground state.", "Learned potentials relaxed some other structures of this formula and put them higher, and DFT didn't calculate them, so one may still be lower."]}, "run_times": {"this_property": ["Drawing of randomly displaced supercells: 1 s on 4 vCPUs (AMD EPYC).", "r²SCAN single point, 112 runs: from 12 s (20 atoms, 2×2×2 k-mesh) to 39 s (25 atoms, 18 k-points) on 4 vCPUs (AMD EPYC), summing to 44 min.", "r²SCAN single point, 6 runs (30 atoms): from 15 s (18 k-points) to 24 s (36 k-points) on 16 vCPUs (AMD EPYC), summing to 1.9 min.", "r²SCAN DFPT permittivity and Born charges with their ground state (5 atoms, 196 k-points, further k-points of its own for the field's response): 30 s on 4 vCPUs (AMD EPYC).", "phono3py and FourPhonon, phonon Boltzmann transport with three-phonon scattering and randomly sampled four-phonon processes, after a fit of force constants to given forces (5 atoms, 2,601 three-phonon q-points): 2.7 min on 16 vCPUs (Intel Xeon).", "Together these used 4.2 vCPU-hours."]}}